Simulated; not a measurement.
{"material": "amorphous SiO₂/largely crystalline HfO₂ with an oxide layer of 75% Ga and 25% Ba", "family": "dipole layers between amorphous silica and largely crystalline hafnia", "design": {"dopant": "Ga", "codopant": "Ba", "share": 25}, "added_cations_1e14_per_cm2": {"Ba": 1.81, "Ga": 5.44}, "method": "Learned potentials made this structure. NEP89 quenched the two films, and PET-MAD relaxed them, and then, with every mass set to 25 u, melted the middle of the stack at 5000 K, held it at 3200 K for 4.5 ps, cooled it to 1400 K in 9 ps and then to 100 K, and relaxed it. r²SCAN at 500 eV (PAW, Γ point, dipole correction) then relaxed it for up to 12 steps, towards 0.12 eV/Å. Atoms tagged 0 stayed where the potentials put them, and those tagged 2 moved as one body. The undoped stacks' and crystalline oxides' values were calculated beforehand in the DFT code, with the same PAW files. A threshold shift is the vacuum step of a blank, which is the same stack with a layer of HfO₂, less this stack's.", "check_against_measurements": "This method missed its check: for six elements, differences between mean shifts were 0.32 V off, where 0.25 was allowed and predicting no change gives 0.44. That supports a large change's direction, and not its size. The other quantities are unchecked. No measured shift was compared for Ba. No measured shift was compared for Ga.", "limits": "There is no silicon channel, gate metal or fixed charge, and the layer was put at the interface by hand. The potentials have no explicit long-range electrostatics. PET-MAD's energies favour large dipoles more than r²SCAN's do, so it probably exaggerates differences between layers. The slab's free faces can set its gap. The melt's height is fixed by an assumed volume for each oxide, which the added thickness mostly repeats.", "note": "This is one small glass. Its step scatters from glass to glass by 0.6 to 1.2 V, depending on the layer, so only the mean of many is a prediction. A state's shares are as the DFT code divides it among the atoms, and another division would give other shares.", "zero_of_the_shifts": "The blank only adds HfO₂ to HfO₂, which should shift nothing, yet its vacuum step lies 0.26 ± 0.05 V from that of the stack with no layer, for an unknown cause. So the zero of these shifts is unsure by about that much, and those from the blank were mostly more negative than the measured ones.", "threshold_shift_of_all_cells_V": {"mean": -0.39, "standard_error": 0.079, "cells": 128, "mean_from_the_stack_with_no_layer": -0.126}, "r2SCAN": {"vacuum_step_hafnia_less_silica_eV": -1.665, "slab_gap_eV": 4.091, "highest_filled_state_shares": {"Si": 0.0, "O": 0.95, "Hf": 0.02, "Ga": 0.01, "Ba": 0.01}, "lowest_empty_state_shares": {"Si": 0.02, "O": 0.57, "Hf": 0.15, "Ga": 0.24, "Ba": 0.02}, "threshold_shift_V": 0.065, "largest_force_left_eV_per_angstrom": 0.1, "dopants": {"Ba": {"effective_coordination_number": 5.93, "oxygen_bond_angstrom": 2.743, "share_of_its_oxygens_on_Si": 0.31, "share_of_its_oxygens_on_Hf": 0.54}, "Ga": {"effective_coordination_number": 3.88, "oxygen_bond_angstrom": 1.855, "share_of_its_oxygens_on_Si": 0.25, "share_of_its_oxygens_on_Hf": 0.65}}, "Si_O_Si_bridges": 45, "oxygens_on_one_Si": 6, "O_O_bonds": 0}, "structure_from_the_learned_potentials": {"cell_angstrom": [10.5, 10.5, 29.0], "elements": "Si Si Si Si O Si O O O O O O O O Si O Si O O O O Si Si O Si O Si Si O Si O Si O O Si O O Si Si O Si O O O Si O Si O O O O O O O O Si O O O Si O O O O O O Si O O O Si O O O O Hf Hf Hf O O Hf O Hf O Hf O O Hf O O Hf Hf O O Hf Hf O O Hf Hf O O O O Hf O O Hf O Hf O O Hf O O O O O O O Hf O O O O Hf Hf O O O O O Hf Hf O O O O O O O O Hf Hf O O Ga Ba O O Ga O O O Ba Ga Ga Ga O O O Ga O", "tags": "1011010101001010100110011001000000101001000111001101111100101101010111101222222221111221111221211111112211122121212122121112112122111222121222221111111111111111111", "positions_angstrom": [[5.272, 1.246, 11.211], [0.029, 0.477, 6.398], [2.666, 2.033, 12.598], [1.287, 1.135, 10.024], [0.359, 4.674, 5.759], [9.453, 2.734, 11.075], [9.82, 3.483, 7.781], [6.681, 0.598, 11.756], [0.684, 6.24, 7.968], [4.321, 1.753, 12.478], [0.181, 1.954, 5.746], [3.672, 9.9, 8.05], [9.939, 7.53, 10.225], [10.15, 7.222, 5.77], [4.668, 3.886, 9.657], [7.643, 7.976, 5.848], [10.324, 6.159, 9.36], [6.54, 6.491, 7.646], [8.519, 3.264, 5.478], [4.691, 0.068, 10.282], [2.792, 8.371, 13.338], [5.299, 6.483, 8.658], [2.772, 0.63, 7.449], [9.824, 5.078, 14.384], [8.208, 0.088, 11.413], [7.267, 3.893, 7.7], [9.726, 9.904, 8.919], [2.044, 4.794, 11.194], [4.418, 3.445, 8.149], [9.18, 8.419, 6.274], [9.658, 9.838, 5.599], [4.358, 3.107, 6.579], [4.987, 6.878, 5.567], [2.139, 1.494, 8.677], [9.041, 5.199, 12.987], [1.559, 10.446, 6.606], [4.734, 6.876, 12.274], [0.732, 6.16, 6.338], [6.57, 6.749, 6.058], [5.191, 8.026, 9.21], [3.713, 6.039, 6.23], [9.44, 8.628, 7.893], [3.912, 6.239, 7.834], [5.434, 2.663, 10.414], [4.142, 9.223, 9.536], [2.312, 6.228, 11.881], [8.556, 4.02, 8.655], [9.779, 0.637, 7.843], [2.279, 1.645, 14.126], [9.504, 6.735, 12.628], [2.232, 6.563, 5.837], [0.294, 2.387, 10.25], [5.516, 5.28, 9.724], [8.873, 9.282, 12.15], [8.331, 3.142, 9.982], [8.903, 7.756, 11.5], [7.074, 5.351, 5.407], [8.817, 5.601, 8.978], [9.585, 3.959, 12.101], [9.993, 3.36, 6.17], [0.695, 5.132, 10.304], [2.118, 1.051, 11.414], [3.708, 4.437, 5.882], [0.568, 10.166, 9.811], [3.584, 1.677, 6.49], [9.073, 1.378, 11.853], [7.146, 3.866, 6.076], [3.209, 4.261, 10.219], [3.18, 8.493, 10.676], [8.405, 10.186, 9.84], [3.297, 7.525, 12.034], [5.812, 2.971, 5.845], [0.759, 2.896, 19.812], [0.809, 6.587, 23.54], [7.813, 6.587, 23.533], [4.312, 10.468, 22.062], [6.061, 2.633, 23.163], [7.812, 10.47, 22.064], [6.062, 4.103, 21.77], [9.564, 6.632, 21.577], [9.561, 2.632, 23.169], [2.388, 3.006, 18.006], [6.06, 6.551, 19.375], [8.029, 0.144, 19.641], [8.598, 1.096, 16.665], [6.063, 6.631, 21.577], [9.562, 4.104, 21.779], [2.281, 2.065, 16.102], [9.536, 2.771, 17.883], [10.325, 0.482, 17.638], [4.003, 9.485, 18.153], [7.812, 5.218, 22.06], [7.808, 3.78, 23.59], [0.795, 5.771, 19.888], [0.812, 5.22, 22.065], [7.876, 4.029, 18.205], [2.431, 5.503, 17.918], [8.067, 9.718, 16.629], [0.737, 4.21, 18.276], [2.571, 1.586, 19.48], [2.086, 3.564, 12.316], [6.017, 4.817, 18.234], [2.558, 1.384, 21.58], [2.561, 9.356, 21.779], [9.725, 1.472, 19.52], [0.904, 0.304, 19.965], [7.981, 4.319, 16.19], [0.81, 10.47, 22.066], [6.064, 1.38, 21.58], [9.391, 6.801, 19.491], [2.558, 6.635, 21.582], [0.803, 3.499, 16.184], [4.312, 5.219, 22.061], [4.041, 0.162, 19.914], [4.313, 6.585, 23.536], [4.538, 2.608, 19.114], [9.561, 9.355, 21.774], [4.312, 3.778, 23.588], [7.645, 7.925, 19.666], [6.062, 9.353, 21.773], [6.202, 1.484, 19.334], [2.128, 8.533, 18.585], [7.834, 5.426, 19.909], [0.811, 1.338, 23.54], [4.455, 7.868, 19.283], [2.665, 6.766, 19.475], [2.562, 2.632, 23.166], [9.538, 5.394, 18.013], [7.81, 9.029, 23.59], [0.808, 9.03, 23.591], [2.703, 0.527, 17.518], [6.502, 7.465, 17.503], [4.122, 4.268, 17.688], [2.56, 7.883, 23.167], [4.312, 9.027, 23.59], [0.812, 3.78, 23.593], [9.88, 8.165, 18.18], [7.812, 1.338, 23.539], [4.225, 5.449, 19.901], [4.311, 1.336, 23.535], [2.562, 4.105, 21.777], [9.561, 1.384, 21.583], [6.062, 7.881, 23.163], [9.561, 7.882, 23.163], [6.559, 7.368, 14.54], [7.361, 7.394, 11.304], [6.442, 6.804, 12.784], [6.074, 3.561, 14.67], [4.663, 5.495, 16.109], [1.04, 8.86, 15.857], [5.456, 7.133, 15.982], [7.806, 2.686, 19.793], [5.864, 10.223, 18.219], [7.411, 5.153, 13.032], [9.003, 7.378, 15.64], [0.707, 9.332, 17.65], [9.576, 3.651, 15.468], [7.435, 9.17, 18.295], [4.055, 8.498, 16.212], [8.935, 1.981, 14.98], [6.987, 2.07, 17.454], [2.6, 8.514, 15.088], [4.006, 2.931, 16.099]]}, "structure_after_r2SCAN": {"cell_angstrom": [10.5, 10.5, 29.0], "elements": "Si Si Si Si O Si O O O O O O O O Si O Si O O O O Si Si O Si O Si Si O Si O Si O O Si O O Si Si O Si O O O Si O Si O O O O O O O O Si O O O Si O O O O O O Si O O O Si O O O O Hf Hf Hf O O Hf O Hf O Hf O O Hf O O Hf Hf O O Hf Hf O O Hf Hf O O O O Hf O O Hf O Hf O O Hf O O O O O O O Hf O O O O Hf Hf O O O O O Hf Hf O O O O O O O O Hf Hf O O Ga Ba O O Ga O O O Ba Ga Ga Ga O O O Ga O", "tags": "1011010101001010100110011001000000101001000111001101111100101101010111101222222221111221111221211111112211122121212122121112112122111222121222221111111111111111111", "positions_angstrom": [[5.265, 1.224, 11.185], [0.029, 0.477, 6.398], [2.655, 1.988, 12.537], [1.277, 1.113, 9.998], [0.359, 4.674, 5.759], [9.445, 2.704, 11.049], [9.82, 3.483, 7.781], [6.671, 0.586, 11.742], [0.684, 6.24, 7.968], [4.313, 1.738, 12.448], [0.181, 1.954, 5.746], [3.672, 9.9, 8.05], [9.968, 7.534, 10.202], [10.15, 7.222, 5.77], [4.676, 3.881, 9.652], [7.643, 7.976, 5.848], [10.331, 6.148, 9.352], [6.54, 6.491, 7.646], [8.519, 3.264, 5.478], [4.678, 0.03, 10.289], [2.78, 8.39, 13.217], [5.299, 6.483, 8.658], [2.772, 0.63, 7.449], [9.792, 5.06, 14.305], [8.196, 0.073, 11.403], [7.267, 3.893, 7.7], [9.726, 9.904, 8.919], [2.036, 4.763, 11.176], [4.418, 3.445, 8.149], [9.18, 8.419, 6.274], [9.658, 9.838, 5.599], [4.358, 3.107, 6.579], [4.987, 6.878, 5.567], [2.139, 1.494, 8.677], [9.014, 5.179, 12.907], [1.559, 10.446, 6.606], [4.723, 6.891, 12.122], [0.732, 6.16, 6.338], [6.57, 6.749, 6.058], [5.204, 8.029, 9.196], [3.713, 6.039, 6.23], [9.44, 8.628, 7.893], [3.912, 6.239, 7.834], [5.436, 2.641, 10.391], [4.133, 9.205, 9.509], [2.299, 6.192, 11.868], [8.556, 4.02, 8.655], [9.779, 0.637, 7.843], [2.228, 1.52, 14.018], [9.469, 6.719, 12.569], [2.232, 6.563, 5.837], [0.284, 2.357, 10.23], [5.523, 5.272, 9.718], [8.849, 9.26, 12.133], [8.321, 3.12, 9.964], [8.897, 7.752, 11.441], [7.074, 5.351, 5.407], [8.817, 5.601, 8.978], [9.598, 3.933, 12.059], [9.993, 3.36, 6.17], [0.693, 5.104, 10.282], [2.138, 1.01, 11.355], [3.708, 4.437, 5.882], [0.567, 10.144, 9.801], [3.584, 1.677, 6.49], [9.062, 1.36, 11.842], [7.146, 3.866, 6.076], [3.221, 4.24, 10.222], [3.118, 8.455, 10.575], [8.402, 10.188, 9.83], [3.266, 7.509, 11.939], [5.812, 2.971, 5.845], [0.729, 2.775, 19.609], [0.788, 6.457, 23.323], [7.791, 6.457, 23.316], [4.291, 10.338, 21.845], [6.04, 2.503, 22.946], [7.79, 10.34, 21.847], [6.04, 3.973, 21.553], [9.542, 6.502, 21.36], [9.539, 2.502, 22.952], [2.374, 2.916, 17.838], [6.047, 6.443, 19.158], [8.012, 0.02, 19.454], [8.578, 1.02, 16.45], [6.041, 6.501, 21.36], [9.541, 3.974, 21.562], [2.254, 1.957, 15.967], [9.499, 2.666, 17.677], [10.305, 0.404, 17.433], [4.002, 9.36, 17.973], [7.791, 5.088, 21.843], [7.786, 3.65, 23.373], [0.771, 5.646, 19.681], [0.791, 5.09, 21.848], [7.845, 3.922, 17.996], [2.393, 5.41, 17.695], [8.06, 9.64, 16.437], [0.714, 4.109, 18.075], [2.565, 1.474, 19.282], [2.077, 3.522, 12.289], [5.993, 4.711, 18.024], [2.537, 1.254, 21.363], [2.539, 9.226, 21.562], [9.702, 1.368, 19.31], [0.878, 0.164, 19.742], [7.941, 4.181, 15.985], [0.788, 10.34, 21.849], [6.042, 1.25, 21.363], [9.371, 6.678, 19.288], [2.536, 6.505, 21.365], [0.792, 3.407, 16.008], [4.29, 5.089, 21.844], [4.033, 0.04, 19.713], [4.292, 6.455, 23.318], [4.517, 2.48, 18.913], [9.539, 9.225, 21.557], [4.291, 3.648, 23.371], [7.625, 7.806, 19.479], [6.041, 9.223, 21.556], [6.18, 1.357, 19.114], [2.117, 8.415, 18.411], [7.818, 5.308, 19.696], [0.79, 1.208, 23.323], [4.433, 7.735, 19.082], [2.641, 6.641, 19.267], [2.54, 2.502, 22.949], [9.518, 5.301, 17.787], [7.789, 8.899, 23.373], [0.787, 8.9, 23.374], [2.682, 0.408, 17.347], [6.51, 7.357, 17.309], [4.098, 4.183, 17.488], [2.539, 7.753, 22.95], [4.291, 8.897, 23.372], [0.79, 3.65, 23.376], [9.856, 8.109, 18.046], [7.79, 1.208, 23.322], [4.191, 5.316, 19.674], [4.289, 1.206, 23.318], [2.54, 3.975, 21.56], [9.54, 1.254, 21.366], [6.04, 7.751, 22.946], [9.539, 7.752, 22.946], [6.556, 7.345, 14.376], [7.367, 7.391, 11.179], [6.428, 6.778, 12.632], [6.03, 3.452, 14.477], [4.64, 5.415, 15.917], [1.017, 8.774, 15.74], [5.452, 7.046, 15.795], [7.776, 2.568, 19.582], [5.86, 10.088, 18.013], [7.388, 5.119, 12.887], [9.017, 7.361, 15.486], [0.7, 9.273, 17.541], [9.566, 3.562, 15.292], [7.457, 9.068, 18.111], [4.055, 8.41, 16.042], [8.968, 1.884, 14.776], [6.95, 1.964, 17.247], [2.574, 8.459, 14.962], [3.977, 2.827, 15.919]]}, "run_times": ["melt and quench of 2 cells with the learned potential PET-MAD, 64 runs (163 atoms): 2,168 to 7,586 s each on 4 vCPUs (AMD EPYC, Intel Xeon).", "r²SCAN relaxation, 128 runs (163 atoms): 116 to 710 s each on 16 vCPUs (AMD EPYC, Intel Xeon).", "HSE06 single point, 4 runs (163 atoms): 454 to 679 s each on 16 vCPUs (AMD EPYC)."]}